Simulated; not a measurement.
{"formula": "LiAlSe2", "space_group": "Pna2_1", "property": "orbital make-up of the electronic states", "method": {"name": "r²SCAN, with Löwdin's projections of the states", "program": "our DFT code", "known_error": "In our tests on 61 crystals, our DFT code and VASP agreed within 0.05 eV on a centre and 1 point on a share nine times in ten, but another choice of orbitals often changes a share by 10 to 60% of itself, and typically moves a centre by 0.1 eV, or by 0.3 for an early metal's d and 0.7 for a metal's p."}, "notes": ["Our DFT code projects the states on free atoms' orbitals, made orthogonal by Löwdin's method, and our own script averages over energy, so counts and shares are approximate.", "A shell's centre is the mean energy of the middle 80% of its filled states, over all its element's atoms, and its marks are the means around their 10% and 90% points. Its count includes its share of the bonds, so a formally empty shell has one too.", "Energies are from the valence-band top, and states are counted down to −17 eV. A shell may have gaps between its marks, so its centre is a mean and needn't be a level. Weight in a distant band can pull a mark far out, and the centre too.", "The shares of the highest filled and the lowest empty state are means over any states that are degenerate with them. Those within 0.3 eV can differ, since a flatter band nearby can outweigh that state.", "These states are calculated without spin–orbit coupling, which would split Se 4p.", "The remaining notes are on the crystal's structure and ground state.", "The gap in r²SCAN is typically 20 to 30% too narrow, by our tests."], "caution": "Some of these results are doubtful; see the notes after them.", "values": {"filled_shells": {"Al 3p": {"electrons_per_atom": 1.6, "centre_eV": null, "lower_mark_eV": null, "upper_mark_eV": -1.3}, "Se 4p": {"electrons_per_atom": 4.9, "centre_eV": -1.59, "lower_mark_eV": -3.9, "upper_mark_eV": -0.3}}, "shares_within_0.3_eV_of_the_valence_band_top_percent": {"Se 4p": 97, "Al 3p": 1, "the rest": 2}, "shares_within_0.3_eV_of_the_conduction_band_bottom_percent": {"Al 3p": 31, "Se 4p": 16, "the rest": 53}, "shares_of_the_highest_filled_state_percent": {"Se 4p": 98, "the rest": 2}, "shares_of_the_lowest_empty_state_percent": {"Se 4p": 11, "the rest": 89}}, "structure": {"cell": {"a": 6.855, "b": 8.284, "c": 6.563}, "sites": [["Li", "4a", 0.0865, 0.1221, 0], ["Al", "4a", 0.0733, 0.626, 0.0037], ["Se", "4a", 0.0644, 0.616, 0.3692], ["Se", "4a", 0.0943, 0.1369, 0.39]], "relaxed_in": "r²SCAN", "starting_structure": "a measured one from the Crystallography Open Database"}, "ground_state": {"method": "r²SCAN", "program": "our DFT code", "energy_above_hull_meV_per_atom": 0, "magnetic_order": "none"}, "notes_on_the_results": {"notes": ["Part of Al 3p lies far down, among the s bands, which pull its lower mark down to −12.0 eV, and can pull its centre too, which comes out at −5.09 eV, so neither is given as a value.", "The rest of the states lies in shells that aren't named, such as most elements' outer s, or in no orbital, as between the atoms. At the conduction-band bottom it is so large that the named shells are a poor description. Most metals' empty p shells aren't projected on, so their neighbours' counts and shares take in part of that weight."]}, "run_times": {"this_property": ["Our DFT code, r²SCAN single point with density of states (16 atoms, 48 k-points, 504-point k-mesh for the density of states): 33 s on 16 vCPUs (AMD EPYC)."]}}